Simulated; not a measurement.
{"formula": "C14H20N2O", "space_group": "P-1", "property": "electric field gradients and quadrupole couplings", "method": {"name": "r²SCAN+rVV10", "program": "dft", "known_error": "In our tests on 74 crystals, 83 quadrupole couplings of various elements lay typically 10% from the measured ones, and within 25% four times in five, though small ones can be far off."}, "notes": ["The gradients are for atoms at rest. Vzz is the tensor's principal value of largest size. A coupling is the size of eQVzz/h, for the isotope's tabulated quadrupole moment Q (Stone, IAEA, INDC(NDS)-0833, 2021). A site's number counts its element's sites in the structure's order.", "Our tests had no ²H, and no ¹⁴N in a molecule. Where water or a CH₃, NH₃ or NH₄ group turns, a measured coupling is an average, and can be far smaller.", "The remaining notes are on the crystal's structure and ground state.", "In a crystal of molecules, the gap in r²SCAN+rVV10 was typically 35 to 45% narrower than by G₀W₀ in our tests."], "caution": "Some of these results are doubtful; see the notes after them.", "values": {"sites": {"C1": {"Vzz_1e21_V_per_m2": 2.48, "asymmetry": 0.36}, "C2": {"Vzz_1e21_V_per_m2": -0.47, "asymmetry": 0.92}, "C3": {"Vzz_1e21_V_per_m2": 0.51, "asymmetry": 0.73}, "C4": {"Vzz_1e21_V_per_m2": 0.8, "asymmetry": 0.76}, "C5": {"Vzz_1e21_V_per_m2": 0.54, "asymmetry": 0.47}, "C6": {"Vzz_1e21_V_per_m2": 2.32, "asymmetry": 0.17}, "C7": {"Vzz_1e21_V_per_m2": -0.49, "asymmetry": 0.77}, "C8": {"Vzz_1e21_V_per_m2": -0.83, "asymmetry": 0.97}, "C9": {"Vzz_1e21_V_per_m2": -0.78, "asymmetry": 0.77}, "C10": {"Vzz_1e21_V_per_m2": 3.52, "asymmetry": 0.54}, "C11": {"Vzz_1e21_V_per_m2": 0.71, "asymmetry": 0.74}, "C12": {"Vzz_1e21_V_per_m2": -1.14, "asymmetry": 0.71}, "C13": {"Vzz_1e21_V_per_m2": 0.57, "asymmetry": 0.47}, "C14": {"Vzz_1e21_V_per_m2": 3.0, "asymmetry": 0.33}, "H1": {"Vzz_1e21_V_per_m2": 2.71, "asymmetry": 0.01, "isotope": "2H", "quadrupole_coupling_size_MHz": 0.187, "highest_NQR_line_MHz": 0.141}, "H2": {"Vzz_1e21_V_per_m2": 2.82, "asymmetry": 0.01, "isotope": "2H", "quadrupole_coupling_size_MHz": 0.195, "highest_NQR_line_MHz": 0.146}, "H3": {"Vzz_1e21_V_per_m2": 2.62, "asymmetry": 0.05, "isotope": "2H", "quadrupole_coupling_size_MHz": 0.181, "highest_NQR_line_MHz": 0.138}, "H4": {"Vzz_1e21_V_per_m2": 2.8, "asymmetry": 0.01, "isotope": "2H", "quadrupole_coupling_size_MHz": 0.193, "highest_NQR_line_MHz": 0.146}, "H5": {"Vzz_1e21_V_per_m2": 2.77, "asymmetry": 0.02, "isotope": "2H", "quadrupole_coupling_size_MHz": 0.192, "highest_NQR_line_MHz": 0.145}, "H6": {"Vzz_1e21_V_per_m2": 2.82, "asymmetry": 0.01, "isotope": "2H", "quadrupole_coupling_size_MHz": 0.195, "highest_NQR_line_MHz": 0.146}, "H7": {"Vzz_1e21_V_per_m2": 2.67, "asymmetry": 0.06, "isotope": "2H", "quadrupole_coupling_size_MHz": 0.184, "highest_NQR_line_MHz": 0.141}, "H8": {"Vzz_1e21_V_per_m2": 2.79, "asymmetry": 0.02, "isotope": "2H", "quadrupole_coupling_size_MHz": 0.193, "highest_NQR_line_MHz": 0.145}, "H9": {"Vzz_1e21_V_per_m2": 2.77, "asymmetry": 0.03, "isotope": "2H", "quadrupole_coupling_size_MHz": 0.192, "highest_NQR_line_MHz": 0.145}, "H10": {"Vzz_1e21_V_per_m2": 2.79, "asymmetry": 0.01, "isotope": "2H", "quadrupole_coupling_size_MHz": 0.193, "highest_NQR_line_MHz": 0.145}, "H11": {"Vzz_1e21_V_per_m2": 2.77, "asymmetry": 0.02, "isotope": "2H", "quadrupole_coupling_size_MHz": 0.191, "highest_NQR_line_MHz": 0.145}, "H12": {"Vzz_1e21_V_per_m2": 2.79, "asymmetry": 0.02, "isotope": "2H", "quadrupole_coupling_size_MHz": 0.193, "highest_NQR_line_MHz": 0.146}, "H13": {"Vzz_1e21_V_per_m2": 2.82, "asymmetry": 0.01, "isotope": "2H", "quadrupole_coupling_size_MHz": 0.195, "highest_NQR_line_MHz": 0.147}, "H14": {"Vzz_1e21_V_per_m2": 2.74, "asymmetry": 0.02, "isotope": "2H", "quadrupole_coupling_size_MHz": 0.189, "highest_NQR_line_MHz": 0.143}, "H15": {"Vzz_1e21_V_per_m2": 2.77, "asymmetry": 0.01, "isotope": "2H", "quadrupole_coupling_size_MHz": 0.191, "highest_NQR_line_MHz": 0.144}, "H16": {"Vzz_1e21_V_per_m2": 2.67, "asymmetry": 0.05, "isotope": "2H", "quadrupole_coupling_size_MHz": 0.185, "highest_NQR_line_MHz": 0.141}, "H17": {"Vzz_1e21_V_per_m2": 2.75, "asymmetry": 0.01, "isotope": "2H", "quadrupole_coupling_size_MHz": 0.19, "highest_NQR_line_MHz": 0.143}, "H18": {"Vzz_1e21_V_per_m2": 2.79, "asymmetry": 0.01, "isotope": "2H", "quadrupole_coupling_size_MHz": 0.193, "highest_NQR_line_MHz": 0.145}, "H19": {"Vzz_1e21_V_per_m2": 2.73, "asymmetry": 0.01, "isotope": "2H", "quadrupole_coupling_size_MHz": 0.189, "highest_NQR_line_MHz": 0.142}, "H20": {"Vzz_1e21_V_per_m2": 2.75, "asymmetry": 0.03, "isotope": "2H", "quadrupole_coupling_size_MHz": 0.19, "highest_NQR_line_MHz": 0.144}, "O": {"Vzz_1e21_V_per_m2": -14.1, "asymmetry": 0.29, "isotope": "17O", "quadrupole_coupling_size_MHz": 8.7, "highest_NQR_line_MHz": 2.57}, "N1": {"Vzz_1e21_V_per_m2": -12.7, "asymmetry": 0.52, "Vzz_axis": "at 75° to its shortest bond (to N)", "isotope": "14N", "quadrupole_coupling_size_MHz": 6.3, "highest_NQR_line_MHz": 5.54}, "N2": {"Vzz_1e21_V_per_m2": -9.63, "asymmetry": 0.51, "Vzz_axis": "at 77° to its shortest bond (to C)", "isotope": "14N", "quadrupole_coupling_size_MHz": 4.76, "highest_NQR_line_MHz": 4.18}}}, "structure": {"cell": {"a": 6.371, "b": 9.823, "c": 9.659, "alpha": 85.7, "beta": 71.44, "gamma": 80.37}, "sites": [["C", "2i", 0, 0.2009, 0.2666], ["C", "2i", 0.0143, 0.6828, 0.8472], ["C", "2i", 0.0538, 0.274, 0.3863], ["C", "2i", 0.0508, 0.4252, 0.3299], ["C", "2i", 0.092, 0.8605, 0.1684], ["C", "2i", 0.1349, 0.9475, 0.2785], ["C", "2i", 0.1543, 0.4074, 0.1644], ["C", "2i", 0.1952, 0.5167, 0.6554], ["C", "2i", 0.2375, 0.5879, 0.7807], ["C", "2i", 0.283, 0.2008, 0.3844], ["C", "2i", 0.3255, 0.7883, 0.0846], ["C", "2i", 0.3549, 0.8732, 0.3049], ["C", "2i", 0.4355, 0.7487, 0.2044], ["C", "2i", 0.4895, 0.0159, 0.7347], ["H", "2i", -0.0146, 0.7844, 0.2274], ["H", "2i", 0.0095, 0.2785, 0.0451], ["H", "2i", -0.0056, 0.9606, 0.3807], ["H", "2i", 0.0061, 0.9237, 0.099], ["H", "2i", 0.0614, 0.7327, 0.503], ["H", "2i", 0.1331, 0.485, 0.3818], ["H", "2i", 0.1567, 0.8419, 0.6938], ["H", "2i", 0.1424, 0.5057, 0.1042], ["H", "2i", 0.2196, 0.4043, 0.6675], ["H", "2i", 0.2717, 0.5118, 0.8622], ["H", "2i", 0.3082, 0.5414, 0.5483], ["H", "2i", 0.3278, 0.3561, 0.131], ["H", "2i", 0.3226, 0.7003, 0.023], ["H", "2i", 0.3303, 0.8427, 0.419], ["H", "2i", 0.3786, 0.6452, 0.7405], ["H", "2i", 0.3729, 0.029, 0.8455], ["H", "2i", 0.3777, 0.6559, 0.2643], ["H", "2i", 0.3818, 0.2731, 0.8379], ["H", "2i", 0.4177, 0.861, 0.0069], ["H", "2i", 0.3977, 0.0138, 0.6572], ["O", "2i", 0.3909, 0.221, 0.4639], ["N", "2i", 0.1866, 0.0858, 0.2145], ["N", "2i", 0.3576, 0.1113, 0.272]], "relaxed_in": "r²SCAN+rVV10", "starting_structure": "a measured one from the Crystallography Open Database"}, "ground_state": {"method": "r²SCAN+rVV10", "program": "dft", "energy_above_hull_meV_per_atom": 148, "magnetic_order": "none"}, "notes_on_the_results": {"notes": ["By Löwdin's projections, N1's p orbital along the axis of Vzz holds 1.68 electrons, and the two across it 1.06 each on average; N2's p orbital along the axis of Vzz holds 1.58 electrons, and the two across it 1.12 each on average. These counts move charge from anions to cations, so they compare only between sites with like neighbours, and to about 0.03 electron. In our tests such counts followed large changes of a gradient, but not always those of about 10%.", "Where the asymmetry is near 1, Vzz's sign and axis say little.", "The remaining notes are on the crystal's structure and ground state.", "Its volume ends 6% smaller than in the measured structure from which it began. The calculation leaves out thermal and zero-point expansion."]}, "run_times": {"this_property": ["r²SCAN+rVV10 single point with electric field gradients (74 atoms, 84 k-points): 29 s on 16 vCPUs (AMD EPYC).", "r²SCAN+rVV10 single point (74 atoms, 84 k-points): 39 s on 16 vCPUs (AMD EPYC).", "Together these used 18 vCPU-minutes."]}}